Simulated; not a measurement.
{"formula": "Cs2LiTiCl6", "space_group": "Immm", "property": "magnetic ground state among collinear orders", "method": {"name": "r²SCAN+U+rVV10 (U = 1.4 eV on Ti)", "program": "dft", "known_error": "On oxides and halides with a U in our tests, it told rightly whether a magnet has a net moment or is an antiferromagnet in 158 of 184, missed measured ordered moments by 0.3 μB on average, and gave an order to 10 of 11 that really have none. Its competing phases and elements may have used any of our builds. Put on one zero, their energies agreed within 0.13 meV per atom in nine of ten, but about one magnetic run in fifty ended in another state."}, "notes": ["The moments are spins alone, and a site's is that within a sphere whose radius is about 0.4 of its atom's shortest bond.", "In our tests on five chlorides and bromides, the gap in r²SCAN with a U was up to 1.5 eV too narrow.", "A U can give moments to a compound with one d electron that really has none, as it does the metal SrVO₃, and VO₂, whose ions really pair.", "With a U, an order of the d orbitals can distort a crystal far more than it really does."], "caution": "Some of these results are doubtful; see the notes after them.", "values": {"magnetic_order": "ferromagnetic", "kind_of_order_is_decided_in_this_method": false, "net_moment_μB_per_formula_unit": 1.0, "magnetisation_T": 0.045, "site_moments_μB": {"Ti": 0.84}}, "structure": {"cell": {"a": 7.117, "b": 7.165, "c": 10.124}, "sites": [["Cs", "4i", 0, 0, 0.251], ["Li", "2b", 0, 0.5, 0.5], ["Ti", "2d", 0.5, 0, 0.5], ["Cl", "4j", 0.5, 0, 0.2562], ["Cl", "8n", 0.2402, 0.2577, 0]], "relaxed_in": "r²SCAN+U+rVV10 (U = 1.4 eV on Ti)", "starting_structure": "a calculated one from the Alexandria database"}, "ground_state": {"method": "r²SCAN+U+rVV10", "program": "dft", "energy_above_hull_meV_per_atom": 0}, "notes_on_the_results": {"notes": ["The crystal's structure is within 0.1 Å of space group Fm-3m.", "The crystal's relaxation began in space group Fm-3m with 10 atoms in the primitive cell, and didn't keep that symmetry.", "The magnetic order is undecided, since the lowest states are too close to rank with confidence. One of them has opposed spins and no net moment, and the values are for another. The spins lie 7.1 Å or more apart and hardly couple, so they would be paramagnetic at all but the lowest temperatures.", "This is the lowest state found from six collinear starts. With the full k-points, and relaxed only where that promised a gain, the best other state, in which the share of Ti–Ti pairs that are opposed is all at 7.12 Å, half at 7.15 Å and all at 7.17 Å, lies within 0.1 meV per Ti of it. The gap depends on the order: in r²SCAN+U+rVV10 and on the same k-points, another state, with opposed spins and no net moment, has a gap that is 0.20 eV wider.", "The electrons with a U may settle in several states, and this is the lowest that a search found in this cell. The orbitals with a U have less symmetry than the starting structure, and the atoms were free to follow. A run that starts from free atoms' orbitals, with high parallel spins, ends instead in a metal. That lies 59 meV per atom above the lowest state that a search of the orbitals finds, with both on a starting guess that a learned potential had relaxed and DFT hadn't."]}}